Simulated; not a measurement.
{"formula": "Mn3Al2Si3O12", "space_group": "Ia-3d", "property": "relaxed structure and ground state", "method": {"name": "BLYP", "program": "dft", "in_general": "The crystal is relaxed with density functional theory in a plane-wave PAW code, using BLYP, a GGA functional, with spin. DFT starts from a learned potential's guess (PET-MAD or PET-OMat) where that lies near the starting structure, and from the starting structure too where the guess goes far. A few collinear magnetic orders are tried wherever a moment survives, and the relaxation keeps the starting symmetry unless such an order lowers it. All this is at 0 K, for perfectly ordered crystals, without zero-point energy, spin–orbit coupling, a Hubbard U or long-range dispersion forces."}, "caution": "Some of these results are doubtful; see the notes after them.", "structure": {"cell": {"a": 11.825}, "sites": [["Mn", "24c", 0.125, 0, 0.25], ["Al", "16a", 0, 0, 0], ["Si", "24d", 0.375, 0, 0.25], ["O", "96h", 0.0346, 0.0454, 0.6526]], "relaxed_in": "BLYP", "starting_structure": "a measured one from the Crystallography Open Database", "before_relaxation": {"space_group": "Ia-3d", "cell": {"a": 11.615}, "sites": [["Mn", "24c", 0.125, 0, 0.25], ["Al", "16a", 0, 0, 0], ["Si", "24d", 0.375, 0, 0.25], ["O", "96h", 0.0348, 0.0479, 0.6523]]}}, "values": {"volume_Å3_per_atom": 10.33, "density_g_per_cm3": 3.98, "formation_energy_eV_per_atom": -2.496, "band_gap_eV": 2.26, "least_direct_gap_eV": 2.26, "magnetic_order": "antiferromagnetic", "net_spin_moment_μB_per_formula_unit": 0.0, "largest_atomic_spin_moment_μB": 4.26}, "measured": ["Measured at 298 K: a = 11.615 Å (Rodehorst et al., American Mineralogist 87, 542, 2002; COD 9002692). The relaxed volume is 5.5% larger. In the measured cell, the relaxed fractional coordinates put every atom within 0.03 Å of its measured place."], "notes_on_the_results": {"notes": ["Relaxed Mn₃Al₂Si₃O₁₂: space group Ia-3d, 80 atoms in the primitive cell, 10.33 Å³ per atom, 3.98 g/cm³", "Neighbours: Mn has 8 O (4 at 2.28 and 4 at 2.48 Å). Al has 6 O at 1.93 Å [AlO₆ octahedron]. Si has 4 O at 1.66 Å [SiO₄ tetrahedron, angles 100 to 114°]. O has 1 Si at 1.66 Å, 1 Al at 1.93 Å (Si–O–Al 134°) and 2 Mn at 2.28 and 2.48 Å. The shortest Mn–Si distance is 2.96 Å, Mn–Al 3.31 Å, Al–Si 3.31 Å, Mn–Mn 3.62 Å and Si–Si 3.62 Å.", "Formation energy: −2.496 eV per atom, from α-Mn (space group I-43m, taken as ferrimagnetic, unlike the real metal), fcc Al (space group Fm-3m), Si (space group Fd-3m) and O₂ molecules.", "Magnetism: antiferromagnetic, with no net moment. Spins are opposed in 2/3 of the Mn–Mn pairs at 3.62 Å. The moments within atomic spheres, whose radii are about 0.4 of each atom's shortest bond and so grow with it, are Mn ±4.26; O ±0.05 and 0.00 μB.", "This is the lowest state found from 21 collinear starts. On the structure relaxed from parallel spins, rougher runs with fewer k-points give the states these energies in meV per Mn, by the share of Mn–Mn pairs that are opposed: this order (2/3 at 3.62 Å, 1/3 at 5.53 Å, all at 5.91 Å and half at 6.61 Å), −13.0; 2/3 at 3.62 Å, 1/3 at 5.53 Å, 2/3 at 5.91 Å and 2/3 at 6.61 Å, −12.9; 2/3 at 3.62 Å, 5/12 at 5.53 Å, 2/3 at 5.91 Å and half at 6.61 Å, −12.1; 2/3 at 3.62 Å, 1/3 at 5.53 Å, 2/3 at 5.91 Å and 1/3 at 6.61 Å, −12.0; parallel, 0. With the full k-points, and relaxed only where that promised a gain, this state lies 12.9 meV per Mn below parallel spins. Relaxing this order promised next to no gain, so its structure is the one to which the parallel start relaxed. The list leaves out further states, from −11.6 up.", "By our own fit to the orders' energies, the Mn–Mn pairs at 3.62 Å favour opposed spins, yet this order has 1/3 of them parallel. So a non-collinear order, which this search leaves out, may be lower.", "Band gap (BLYP): 2.26 eV, direct, at N. The conduction bands are as low at Γ, to within 0.01 eV."], "on_the_method": {"caveats": ["By our own fit to the orders' energies, the Mn–Mn pairs at 3.62 Å favour opposed spins, yet this order has 1/3 of them parallel. So a non-collinear order, which this search leaves out, may be lower."]}}, "run_times": {"this_calculation": ["The learned potential PET-OMat, first guess at the structure, which DFT may not use (80 atoms): 19 s on 4 vCPUs (Intel Xeon).", "BLYP single point, 12 runs (spin-polarised): from 13 s (80 atoms, 2×2×2 k-mesh, light settings) to 63 s (80 atoms, 4×4×4 k-mesh) on 16 vCPUs, summing to 5.7 min.", "BLYP single point, 14 runs (80 atoms, 2×2×2 k-mesh, spin-polarised, light settings): 24 to 41 s each on 4 vCPUs (AMD EPYC), summing to 8.0 min.", "BLYP relaxation (80 atoms, 3×3×3 k-mesh, spin-polarised, 7 steps): 23 s on 16 vCPUs (AMD EPYC).", "BLYP single point with band energies, 2 runs (80 atoms, 4×4×4 k-mesh, bands at 13 k-points, spin-polarised): 71 to 80 s each on 16 vCPUs.", "Together these used 2.8 vCPU-hours."]}}